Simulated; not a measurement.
{"conductor": "IrAl (CsCl type)", "space_group": "Pm-3m (221)", "shape": "a free-standing wire along [110]", "atoms_in_the_bare_cut's_repeat": "Al12Ir12", "nominal_diameter_nm_at_r²SCAN's_lattice": 0.98, "series": ["The wires of IrAl (CsCl type) along [110]"], "about": "The ballistic conductance counts the channels that are open along the current, with the atoms at rest. It's the most that this perfect periodic structure could pass, with ideal contacts, and isn't a resistivity: a real line conducts far less once it's longer than a mean free path, and roughness can scatter its surface's states most.", "method": "Plane-wave PAW DFT in VASP, in r²SCAN, PBEsol, RPBE and PBEsol+SOC, at 450 eV, with the datasets Al and Ir, about 11 Å of vacuum and no dipole correction. The structure is r²SCAN's, and in PBEsol and RPBE it's scaled evenly to that method's own bulk volume, without being relaxed again. PBEsol+SOC adds spin–orbit coupling to PBEsol's converged potential, without further self-consistency. The self-consistent run, which gives the work function, has a Gaussian smearing of 0.06 eV, and k-points that span 60 Å or more. In its fixed potential we took the bands and their slopes at 45 k-points in r²SCAN, on a mesh that is 3 times as fine near the Fermi level. Our own script then continued each level linearly across its cell of that mesh, found the chemical potential at 300 K, and averaged the number of open channels over the electrons' energies. The bulk's values are calculated likewise, along the same direction. The nominal diameter and cross-section are those of a cylinder that holds the conductor's atoms at the bulk's mean volume for an atom. The excess energy is at 0 K, over as much of the bulk crystal as its atoms make. 1 fΩ m² is 10⁻¹⁵ Ω m², and one quantum is 77.5 µS.", "structure_found_by": "Of the round cuts of about this diameter through the crystal, we took the one that breaks the fewest bonds for its girth and keeps near the formula, by a count of bonds and not by DFT. It keeps r²SCAN's bulk lattice along its axis, in the shortest repeat. PBEsol relaxed all its atoms, both as cut and from a shaken start with no symmetry. The shaken one ended no lower, to within 8 meV, so r²SCAN then relaxed the other. Longer repeats and other packings weren't searched, so it needn't be the lowest form, and a real wire might reconstruct or break up. r²SCAN's relaxation has 0.1 eV of smearing, and k-points that span 40 Å or more. With those it also tried a start with parallel moments and one with mixed signs. No moment of 0.1 μB stayed that lowers the cell by 3 meV, so the final runs start with no spin. r²SCAN was also searched again with its final run's settings, from parallel and mixed moments, and the lowest settled state is taken if it's over 3 meV lower, in that method alone and with no further relaxation.", "tests": "Our sums gave free electrons' exact conductance within 1% in one, two and three dimensions, but they can miscount at a node or a small gap, usually upwards, unless the mesh there is very fine. Several metals' bulk conductances are within about 1% of those that a second code, our DFT code, gave by another method, and CoSi's and CuAl2's within 3%. A finer mesh moved most tested bulks' by at most about 1%. In six wires, of Cu, Ru, Mo, NiAl, CoSi and NbAs, a cutoff of 600 eV, 5 Å more vacuum or denser k-points in the self-consistent run moved r²SCAN's conductance by at most 1.3%, its excess energy by 0.2% and its work function by 0.09 eV (2%). Two other settings matter more. ", "lab_check": "The conductance hasn't been checked against measurements. The work functions missed our check, on 24 clean faces of ten elements, in films of 1.5 nm or more, against Derry, Kern and Worth's recommended values (as arXiv:1902.07811 quotes them). On average r²SCAN's were 0.28 eV (5.9%) off, PBEsol's 0.20 eV (4.2%) and RPBE's 0.41 eV (8.7%), mostly too low, where our mark was 5%. Their changes between faces were 38 to 43% off, against a mark of 35%, though about 89% had the right sign.", "results": {"r²SCAN": {"ballistic_conductance_along": {"[110]": {"in_quanta_of_2e2_over_h": 7.33, "per_area_of_the_cross_section_per_fOhm_m2": 0.746, "the_bulk's_per_fOhm_m2": 0.306, "over_the_bulk's": 2.44, "quanta_with_the_chemical_potential_shifted_by_eV": {"-0.2": 7.13, "-0.1": 6.09, "+0.1": 8.66, "+0.2": 8.02}, "conductivity_over_the_bulk's_if_all_states_had_one_lifetime": 1.67}}, "density_of_states_at_the_chemical_potential_per_eV_and_atom_of_the_conductor": 0.581, "the_bulk's_density_of_states": 0.181, "work_function_eV": 4.5, "excess_energy_eV_per_atom": 0.935, "excess_energy_per_nominal_surface_J_m2": 2.75}, "PBEsol": {"lengths_scaled_by": 0.9989, "ballistic_conductance_along": {"[110]": {"in_quanta_of_2e2_over_h": 6.83, "per_area_of_the_cross_section_per_fOhm_m2": 0.697, "the_bulk's_per_fOhm_m2": 0.321, "over_the_bulk's": 2.17, "quanta_with_the_chemical_potential_shifted_by_eV": {"-0.2": 7.32, "-0.1": 6.24, "+0.1": 9.05, "+0.2": 7.24}, "conductivity_over_the_bulk's_if_all_states_had_one_lifetime": 1.37}}, "density_of_states_at_the_chemical_potential_per_eV_and_atom_of_the_conductor": 0.671, "the_bulk's_density_of_states": 0.194, "work_function_eV": 4.54, "excess_energy_eV_per_atom": 0.954, "excess_energy_per_nominal_surface_J_m2": 2.81}, "RPBE": {"lengths_scaled_by": 1.0122, "ballistic_conductance_along": {"[110]": {"in_quanta_of_2e2_over_h": 6.57, "per_area_of_the_cross_section_per_fOhm_m2": 0.654, "the_bulk's_per_fOhm_m2": 0.321, "over_the_bulk's": 2.03, "quanta_with_the_chemical_potential_shifted_by_eV": {"-0.2": 7.38, "-0.1": 5.89, "+0.1": 8.96, "+0.2": 6.91}, "conductivity_over_the_bulk's_if_all_states_had_one_lifetime": 1.3}}, "density_of_states_at_the_chemical_potential_per_eV_and_atom_of_the_conductor": 0.647, "the_bulk's_density_of_states": 0.21, "work_function_eV": 4.39, "excess_energy_eV_per_atom": 0.795, "excess_energy_per_nominal_surface_J_m2": 2.28}, "PBEsol+SOC": {"lengths_scaled_by": 0.9989, "ballistic_conductance_along": {"[110]": {"in_quanta_of_2e2_over_h": 4.93, "per_area_of_the_cross_section_per_fOhm_m2": 0.504, "the_bulk's_per_fOhm_m2": 0.307, "over_the_bulk's": 1.64, "quanta_with_the_chemical_potential_shifted_by_eV": {"-0.2": 5.88, "-0.1": 5.62, "+0.1": 5.89, "+0.2": 5.99}, "conductivity_over_the_bulk's_if_all_states_had_one_lifetime": 0.798}}, "density_of_states_at_the_chemical_potential_per_eV_and_atom_of_the_conductor": 0.551, "the_bulk's_density_of_states": 0.198}}, "agreement_on_the_conductance_per_area": {"[110]": {"range_across_methods_as_percent_of_their_mean": 37, "it_is": "above the bulk's in every method"}}, "inside_the_wire": {"about": "In r²SCAN. The shares of the conductance along [110] weigh each state by its projections on the atoms' spheres, which favour d orbitals.", "a_bond_joins_atoms_of_the_ideal_cut_within_A": 3.11, "percent_of_the_bulk's_bonds_lost": 27, "mean_change_in_a_bond's_length_percent": -1.4, "widest_distance_across_between_nuclei_A": 8.9, "percent_of_atoms_that_lost_a_bond": 75, "percent_of_the_conductance_on_those": 90}, "structure_in_r²SCAN": {"repeat_A": [[4.2342, 0.0, 0.0]], "currents'_directions": {"[110]": [1.0, 0.0, 0.0]}, "atoms_A": [["Ir", 0.0, 4.003, 8.747], ["Ir", 2.117, 6.097, 8.747], ["Al", 2.117, 4.045, 7.253], ["Al", 2.117, 4.045, 10.241], ["Al", 0.0, 6.055, 7.253], ["Al", 0.0, 6.055, 10.241], ["Ir", 2.117, 1.994, 8.747], ["Ir", 0.0, 4.013, 11.8], ["Ir", 0.0, 4.013, 5.693], ["Al", 0.0, 1.808, 7.252], ["Al", 0.0, 1.808, 10.242], ["Ir", 2.117, 6.087, 11.8], ["Ir", 2.117, 6.087, 5.693], ["Ir", 0.0, 8.106, 8.747], ["Al", 2.117, 8.292, 7.252], ["Al", 2.117, 8.292, 10.242], ["Ir", 2.117, 2.016, 11.538], ["Ir", 2.117, 2.016, 5.955], ["Al", 2.117, 3.918, 4.44], ["Al", 2.117, 3.918, 13.054], ["Ir", 0.0, 8.084, 11.538], ["Ir", 0.0, 8.084, 5.955], ["Al", 0.0, 6.182, 4.44], ["Al", 0.0, 6.182, 13.054]]}, "run_times": ["r²SCAN relaxation of a bulk crystal, in VASP, 2 runs (2 atoms): 14 to 30 s each on 16 vCPUs (AMD EPYC, Intel Xeon).", "r²SCAN bands of a bulk crystal, in VASP (2 atoms): 259 s on 16 vCPUs (AMD EPYC).", "PBEsol relaxation of a bulk crystal, in VASP, 2 runs (2 atoms): 6 to 9 s each on 16 vCPUs (AMD EPYC, Intel Xeon).", "PBEsol bands of a bulk crystal, in VASP (2 atoms): 107 s on 16 vCPUs (AMD EPYC).", "RPBE relaxation of a bulk crystal, in VASP, 2 runs (2 atoms): 5 to 11 s each on 16 vCPUs (Intel Xeon).", "RPBE bands of a bulk crystal, in VASP (2 atoms): 81 s on 16 vCPUs (AMD EPYC).", "PBEsol bands with spin–orbit coupling of a bulk crystal, in VASP (2 atoms): 202 s on 16 vCPUs (Intel Xeon).", "PBEsol relaxation of a wire, in VASP, 2 runs (24 atoms): 300 to 433 s each on 32 vCPUs (Intel Xeon).", "r²SCAN relaxation of a wire, in VASP (24 atoms): 322 s on 32 vCPUs (Intel Xeon).", "r²SCAN single point of a wire, in VASP, 4 runs (24 atoms): 403 to 1,446 s each on 32 vCPUs (AMD EPYC, Intel Xeon).", "r²SCAN bands of a wire, in VASP (24 atoms): 818 s on 32 vCPUs (Intel Xeon).", "r²SCAN single point of a bulk crystal, in VASP (2 atoms): 93 s on 16 vCPUs (AMD EPYC).", "PBEsol bands of a wire, in VASP (24 atoms): 636 s on 32 vCPUs (Intel Xeon).", "PBEsol single point of a bulk crystal, in VASP (2 atoms): 51 s on 16 vCPUs (AMD EPYC).", "RPBE bands of a wire, in VASP (24 atoms): 711 s on 32 vCPUs (AMD EPYC).", "RPBE single point of a bulk crystal, in VASP (2 atoms): 39 s on 16 vCPUs (Intel Xeon).", "PBEsol bands with spin–orbit coupling of a wire, in VASP (24 atoms): 2,027 s on 32 vCPUs (Intel Xeon)."]}